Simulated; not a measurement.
{"property": "binding of a point defect to a dislocation", "host": "ZnTe", "host_structure": "zinc-blende", "dislocation": "30° Shockley partial", "burgers_vector": "1/6⟨112⟩, 2.50 Å long", "line": "⟨110⟩", "glide_plane": "{111}", "core": "Zn core", "form": "glide set, unreconstructed", "defect": "Fe in place of Zn", "series": ["Substitutes for Zn, and its vacancy, at the 30° Shockley partial (Zn core) in ZnTe, by defect", "Fe in place of Zn at the dislocations of ZnTe, by dislocation"], "definition": "The defect's energy in the perfect crystal less that at its best place found at the core, each over the same cell without it, so that a positive value means attraction. The defect is defined by the atoms added and removed, and may take any shape. The main value has the Fermi level at the middle of each method's own gap, and on each side the charge that HSE06 makes stable there, among those found. The cores' own bands keep their filling.", "cell": "A periodic cell of 576 atoms, 17.3 Å long along the line, has two straight dislocations of opposite sign, joined by a ribbon of intrinsic stacking fault. Each lies 21 Å from the nearest other, and the cell was strained to cancel its mean stress, except along the line. The two cores are chemically unlike, and can carry opposite charges, which shifts each one's electrostatic potential. One dislocation takes the defect.", "method": "Plane-wave PAW DFT in our DFT code, at 0 K, with no vibrations or spin–orbit coupling. Every run has a cutoff of 330 eV (the middle of its fade, and below the program's default for many elements), with our DFT code's larger frozen core for Te, and Gaussian smearing of 0.01 eV. r²SCAN relaxed the structures, at its own lattice. The values in HSE06 and a dielectric-dependent r²SCAN hybrid (12.7% exact exchange, which is 1/ε∞ in r²SCAN) are single points on those. Each supercell's energy follows our DFT code's search for lower electronic states, magnetic ones included. The exceptions are these runs, which lacked the memory for it, and began from r²SCAN's moments, or had no spin where it had none: HSE06 at the core, at the charge 0 and −2; HSE06 in the perfect crystal, at the charge 0. Of those, each open shell was also run with its total moment 2 μB higher, and where possible lower, and takes the lowest energy. The reference is a perfect supercell of 576 atoms with the same length along the line. Forces are under 0.02 eV/Å, at the k-point (¼, ¼, ¼). Charged cells have Kumagai and Oba's correction, with r²SCAN's static permittivity (a mean of 10.5), and the two cells are aligned by the potential at the atoms farthest from the cores. A charge counts only where our own test finds its carriers bound to the defect, and not spread through the cell or along a core. A carrier that only a hybrid's own relaxation would trap is missed.", "search": "At the core the learned potential PET-OMat made 56 relaxations, from unlike sites and from random leaps. At each charge of the main search another learned potential relaxed 35 starts. DFT relaxed 25 structures: the lowest of those and some sites picked for their strain or bonding, and at other charges its own lowest and some with a bond opened. The perfect crystal was searched likewise, with 5 in DFT.", "known_errors": "This kind of calculation missed its small check against measurements. In Si, r²SCAN binds neutral O 44% and neutral B 90% more strongly than measured, and neutral Au 53% more weakly, though measurements average over sites. A weaker check of sites, mostly against images of nitride alloys, passed with 9 of 10: in eight cases in GaN, AlN and diamond (four from one experiment) r²SCAN puts the solute on the observed side of the core, as its size alone would, and in GaN it picks the dislocation that gathers more Al, but not the one that gathers more Mg. Binding energies in other hosts, and the charge levels, are unchecked. In 15 repeats, a cell with 1.8 times the atoms changed r²SCAN's binding by 0.025 eV (3%) on average, and by up to 0.08 eV (20%) for a charged dopant in GaAs. In 5, a longer line changed it by 0.016 eV (1%) on average. In 29 random cases, two searches from different seeds, one twice as wide and neither with exchanges of atoms, gave main values within 0.05 eV in 25. For a vacancy and an interstitial in SiC they differed by 0.6 and 0.7 eV (19 and 66%). In 6 cases the energy at some charge differed by over 0.1 eV, so the other charges and the levels are less sure. On 67 bindings in 14 semiconductors, r²SCAN in VASP differed by 0.024 eV (2%) on average, and at most by 0.18 eV (43%), for Cu in InP. That leaves out five in which VASP ended in another spin state, and those in which it gave no value. In 58 tests of r²SCAN, PBEsol and RPBE on small cells, these settings gave forces within 0.5% of those at 600 eV with the default cores.", "charge": {"at_the_core": 0, "in_the_perfect_crystal": 0}, "binding_energy_eV": {"r²SCAN": 0.06, "HSE06": 0.07, "dielectric-dependent r²SCAN hybrid": 0.07}, "by_charge": {"+2": {"r²SCAN at the core": "leaves holes in a band", "r²SCAN in the perfect crystal": "leaves holes in a band"}, "+1": {"r²SCAN at the core": "not calculated", "r²SCAN in the perfect crystal": "4 Te at 2.62 Å, 5.0 μB"}, "0": {"r²SCAN at the core": "4 Te at 2.66–2.70 Å, 4.0 μB", "r²SCAN in the perfect crystal": "4 Te at 2.64–2.65 Å, 4.0 μB", "binding_eV": {"r²SCAN": 0.06, "HSE06": 0.07}}, "−1": {"r²SCAN at the core": "3 Te + 1 Zn at 2.59–2.69 Å, 3.0 μB", "r²SCAN in the perfect crystal": "4 Te at 2.61 Å, 3.0 μB"}, "−2": {"r²SCAN at the core": "4 Te at 2.60–2.65 Å, 4.0 μB, but not stable while the clean core is neutral, so the core itself may hold these carriers", "r²SCAN in the perfect crystal": "leaves electrons in a band"}, "−3": {"r²SCAN at the core": "4 Te at 2.60–2.67 Å, 3.0 μB, but not stable while the clean core is neutral, so the core itself may hold these carriers", "r²SCAN in the perfect crystal": "not calculated"}}, "charge_levels": {"about": "Transitions between the charges that count, in eV above the perfect crystal's valence edge, so with no shallow, hydrogen-like ones. HSE06 has only the charges that r²SCAN makes stable, or nearly so, in or near its gap, at the core or in the crystal. The core's are given only within the window in which the clean core stays neutral, as judged by the clean array's bands and by opening or forming a bond to trap two carriers, with like trials of one.", "r²SCAN": {"crystal's_gap": 1.8, "in_the_perfect_crystal": {"+1/0": 0.08, "0/−1": 1.3}, "window": [0.44, 1.04], "at_the_core": {"0/−1": 0.89}, "binding_eV_with_the_Fermi_level_at_the_window's_ends": [0.06]}, "HSE06": {"crystal's_gap": 2.24, "in_the_perfect_crystal": {"0/−1": 1.82}, "window": [0.5, 1.39], "at_the_core": "none found", "binding_eV_with_the_Fermi_level_at_the_window's_ends": [0.07, 0.08]}}, "by_place": {"about": "r²SCAN's binding at each unlike place that it relaxed, with the charge 0 there and in the perfect crystal.", "columns": ["x from the core's middle (Å)", "y", "the clean site's volume (% over the crystal's)", "nearest atoms", "binding (eV)"], "rows": [[1.9, -3.7, 4.2, "4 Te at 2.66–2.70 Å", 0.06], [-3.5, -0.1, -1.1, "4 Te at 2.62–2.70 Å", 0.05], [3.4, -0.1, -1.1, "4 Te at 2.63–2.70 Å", 0.04], [-1.3, 3.5, -2.4, "4 Te at 2.61–2.66 Å", 0.03], [-4.9, 3.4, -1.3, "4 Te at 2.62–2.65 Å", 0.02], [-10.7, -10.7, 0.0, "4 Te at 2.64–2.65 Å", 0.0, "between the dislocations"], [0.0, 0.2, 14.9, "3 Te at 2.57–2.58 Å", -0.06]]}, "structures_in_r²SCAN": {"about": "Of the main states. Atoms are given in Å from the guest, with z along the line, and at the core y normal to {111}. The crystal's nearest neighbours are 2.65 Å apart. A Löwdin charge depends on its basis, and suits only a comparison of the two places.", "clean_core": {"period_ang": 4.32, "in_8.65_ang_of_line": {"rings_of_3_4_5_or_7_atoms": {}, "atoms_without_their_four_usual_neighbours": {"Zn bonded to 3 Te": 2}}, "shortest_and_longest_bonds_ang": {"Zn–Te": [2.56, 2.72]}, "least_and_greatest_bond_angle_deg": [93, 125]}, "at_the_core": {"ang_from_the_core's_middle": 4.2, "side": "away from the extra half-plane (stretched)", "clean_site's_Voronoi_volume_percent_over_the_crystal's": 4.2, "clean_site's_neighbours": {"Te": 4}, "nearest_atoms": "4 Te at 2.66–2.70 Å", "ang_off_its_site": 0.03, "host_atoms_that_moved_over_0.3_bonds": 0, "Lowdin_charge_e": 0.9, "moment_added_to_the_cell_muB": 4.0, "guest's_Hirshfeld_moment_muB": 3.46, "atoms": ["Fe 0.00 0.00 0.00", "Te 1.27 -0.90 -2.16", "Te 1.30 -0.87 2.15", "Te -2.52 -0.80 -0.41", "Te 0.26 2.67 0.30", "Zn -3.85 0.00 1.72", "Zn 1.24 -3.55 2.07", "Zn 0.02 -0.03 4.32", "Zn 0.02 -0.03 -4.33", "Zn 3.81 -0.02 -2.07", "Zn -2.55 -3.50 -0.30", "Zn 1.56 3.62 -1.85", "Zn 1.24 -3.56 -2.25", "Zn -1.93 3.86 0.91", "Zn 3.84 -0.01 2.26", "Zn -3.88 -0.01 -2.60", "Zn 1.56 3.63 2.48", "Te -2.52 -0.80 3.94"]}, "in_the_perfect_crystal": {"nearest_atoms": "4 Te at 2.64–2.65 Å", "ang_off_its_site": 0.0, "host_atoms_that_moved_over_0.3_bonds": 0, "Lowdin_charge_e": 0.9, "moment_added_to_the_cell_muB": 4.0, "guest's_Hirshfeld_moment_muB": 3.45, "relaxation_volume_from_the_cell's_pressure_ang3": 0.3, "atoms": ["Fe 0.00 0.00 0.00", "Te 1.24 -0.89 2.16", "Te 1.25 -0.87 -2.16", "Te 0.01 2.65 -0.01", "Te -2.49 -0.89 0.01", "Zn -3.74 0.00 -2.16", "Zn 1.25 -3.53 -2.16", "Zn 3.74 0.00 2.16", "Zn -1.25 3.53 2.16", "Zn 0.00 0.00 -4.33", "Zn 0.00 0.00 4.33", "Zn 2.50 3.54 0.00", "Zn 3.75 0.00 -2.17", "Zn 1.25 -3.53 2.17", "Zn -1.25 3.54 -2.17", "Zn -2.50 -3.53 0.00", "Zn -3.75 0.00 2.17"]}}, "run_times": ["r²SCAN relaxation of the host alone in the dipole's cell, with a search for lower electronic states, in our DFT code (576 atoms): 57 s on one H100.", "a search of a defect's sites and shapes, with the learned potential PET-OMat, 2 runs (576 atoms): 147 to 199 s each on 16 vCPUs (AMD EPYC 9755).", "r²SCAN relaxation of the defect in the dipole's cell, with a search for lower electronic states, in our DFT code, 25 runs (576 atoms): 127 to 564 s each on one H100.", "relaxations with a learned potential, and not DFT, 10 runs (576 atoms): 3 to 9 s each on one shared H100.", "r²SCAN relaxation of the host after the guest has left, in the dipole's cell, with a search for lower electronic states, in our DFT code, 5 runs (576 atoms): 69 to 80 s each on one H100.", "HSE06 single point of the defect in the dipole's cell, with a search for lower electronic states, in our DFT code, which lacked memory, which ended unfinished, 2 runs: 3,911 to 4,250 s each on 32 vCPUs (AMD EPYC).", "HSE06 single point of the defect in the dipole's cell, with no search for lower electronic states, in our DFT code, 2 runs (576 atoms): 219 to 333 s each on one H100.", "HSE06 single point of the defect in the dipole's cell, at another total spin and with no search for lower electronic states, in our DFT code, 4 runs (576 atoms): 155 to 344 s each on one H100.", "HSE06 single point of the host alone in the dipole's cell, with a search for lower electronic states, in our DFT code (576 atoms): 124 s on one H100.", "HSE06 single point of the defect in the dipole's cell, with a search for lower electronic states, in our DFT code, 2 runs (576 atoms): 728 to 842 s each on one H100.", "r²SCAN relaxation of carriers that the clean core traps, in the dipole's cell, with a search for lower electronic states, in our DFT code, 6 runs (576 atoms): 71 to 359 s each on one H100.", "HSE06 single point of carriers that the clean core traps, in the dipole's cell, with a search for lower electronic states, in our DFT code, 3 runs (576 atoms): 129 to 148 s each on one H100.", "dielectric-dependent r²SCAN hybrid single point of the defect in the dipole's cell, with a search for lower electronic states, in our DFT code (576 atoms): 740 s on one H100.", "dielectric-dependent r²SCAN hybrid single point of the host alone in the dipole's cell, with a search for lower electronic states, in our DFT code (576 atoms): 190 s on one H100.", "r²SCAN relaxation of the host alone in the perfect supercell, with a search for lower electronic states, in our DFT code (576 atoms): 49 s on one H100.", "r²SCAN relaxation of the defect in the perfect supercell, with a search for lower electronic states, in our DFT code, 5 runs (576 atoms): 112 to 215 s each on one H100.", "HSE06 single point of the defect in the perfect supercell, with a search for lower electronic states, in our DFT code, 2 runs (576 atoms): 207 to 998 s each on one H100.", "HSE06 single point of the host alone in the perfect supercell, with a search for lower electronic states, in our DFT code (576 atoms): 127 s on one H100.", "HSE06 single point of the defect in the perfect supercell, with a search for lower electronic states, in our DFT code, which lacked memory, which ended unfinished: 3,025 s on 32 vCPUs (AMD EPYC).", "HSE06 single point of the defect in the perfect supercell, with no search for lower electronic states, in our DFT code (576 atoms): 300 s on one H100.", "HSE06 single point of the defect in the perfect supercell, at another total spin and with no search for lower electronic states, in our DFT code, 2 runs (576 atoms): 110 to 458 s each on one H100.", "dielectric-dependent r²SCAN hybrid single point of the defect in the perfect supercell, with a search for lower electronic states, in our DFT code (576 atoms): 1,073 s on one H100.", "dielectric-dependent r²SCAN hybrid single point of the host alone in the perfect supercell, with a search for lower electronic states, in our DFT code (576 atoms): 191 s on one H100."]}